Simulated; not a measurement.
{"formula": "Ce2O2Se", "space_group": "P-3m1", "property": "refractive index and optical absorption", "method": {"name": "r²SCAN by independent particles, moved to HSE06's gap, without excitons, local fields, phonons or spin–orbit coupling", "program": "dft", "known_error": "We have no test on magnets, and in our tests on 54 other crystals with direct gaps over 1.2 eV, it missed the refractive index measured below the gap by 3% on average."}, "notes": ["Spin–orbit coupling, which is left out, splits a partly filled f shell, and may change the gap and this spectrum markedly.", "The onsets share the error of HSE06's gap. We have no test on such magnets, and in our tests on 44 magnetic insulators of 3d metals HSE06 missed the measured gap by 0.7 eV on average.", "The remaining notes are on the crystal's structure and ground state.", "r²SCAN leaves the 4f electron of trivalent Ce at the Fermi level, which can make an insulator a metal. A partly filled 4f shell has several states in r²SCAN, and a calculation can end in one that is up to 0.1 eV per atom above the lowest.", "Beside the open 4f shell of trivalent Ce, Eu or Yb, the gap in r²SCAN usually opens at the 4f levels, and was 4 to 8 times too narrow in our tests on five oxides.", "r²SCAN can choose the wrong magnetic order, or give one to a crystal that really has none."], "caution": "Some of these results are doubtful; see the notes after them.", "structure": {"cell": {"a": 4.027, "c": 7.107}, "sites": [["Ce", "2d", "1/3", "2/3", 0.2895], ["O", "2d", "1/3", "2/3", 0.6246], ["Se", "1a", 0, 0, 0]], "relaxed_in": "r²SCAN", "starting_structure": "a calculated one from the Materials Project"}, "values": {"refractive_index_at_long_wavelengths": 2.26, "electronic_permittivity": 5.1, "refractive_index_at_589_nm": 2.41, "refractive_index_at_589_nm_by_polarisation": {"across c": 2.44, "along c": 2.36}, "birefringence_at_long_wavelengths": 0.011, "birefringence_at_589_nm": 0.084, "abbe_number": null, "onset_of_direct_absorption_at_1_per_μm_eV": 2.71, "onset_above_band_gap_eV": 0.09, "onset_of_direct_absorption_at_10_per_μm_eV": 2.73, "direct_absorption_at_589_nm_per_μm": 0, "efficiency_of_an_ideal_solar_cell_0.5_μm_thick_by_direct_absorption_percent": 8.3}, "ground_state": {"method": "r²SCAN", "program": "dft", "energy_above_hull_meV_per_atom": 0, "magnetic_order": "antiferromagnetic"}, "notes_on_the_results": {"notes": ["Every transition is moved up by 2.19 eV, which makes the least direct gap 2.71 eV, as in HSE06. The band gap in HSE06 is 2.61 eV, and without phonons nothing is absorbed between the two.", "The transition across r²SCAN's least direct gap is weak: its Kane energy 2|p|²/m is 0.07 eV, as a mean over polarisations (0.10 across c and 0.00 along c). That is summed over the 2 transitions within about 0.03 eV of the lowest. No transition at that point up to 3.0 eV higher has a mean Kane energy of 1 eV. But absorption is strong just above that gap, so the transition across the least direct gap doesn't describe the edge.", "The polarisations' onsets lie close together: their spread, from where one reaches 1 per μm to where all do, is 0.07 eV.", "Up to 10 eV, the mean ε₂, smoothed by 0.1 eV, has peaks of 4.0 at 2.8 eV, 1.2 at 4.5 eV, 4.8 at 6.1 eV and 9.4 at 9.7 eV.", "The mean index rises by 0.2788 from 656 to 486 nm, for an Abbe number of 5.1, which doesn't count, since the crystal absorbs at or near those wavelengths.", "Sunlight (AM1.5G) offers 4.9 mA/cm² above the band gap of 2.61 eV, of which a film 500 nm thick on a mirror, with no reflection at its front, absorbs 3.9 by direct transitions. With only the radiative loss of a perfect absorber with that gap, a film's efficiency would be 8.3%. That is as uncertain as the absorption near the edge.", "The shift exceeds the gap that it corrects, so the strength of the absorption near the edge is uncertain. Where that absorption is strong, the index is uncertain too, even at long wavelengths. In a magnet one shift for all transitions is crude, and those within an ion's own shell, which colour many such crystals, are missing. r²SCAN misplaces the f levels of Ce, so the transitions from or to them are unreliable.", "The remaining notes are on the crystal's structure and ground state.", "An estimate puts this formula's other structure higher. It rests on a stored DFT result in the DFT code's r²SCAN."]}, "run_times": {"this_property": ["HSE06 single point with band energies (10 atoms, 50 k-points, bands at 4 k-points, spin-polarised): 3.5 min on 16 vCPUs (AMD EPYC).", "r²SCAN single point with independent-particle optics, 2 runs (10 atoms, 225 k-points, spin-polarised): 96 s (1 k-point for the optics, 63 empty bands) and 16 min (87 empty bands, k·p interpolation between the k-points) on 4 vCPUs (Intel Xeon).", "Together these used 2.1 vCPU-hours."]}}